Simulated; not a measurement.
{"formula": "Zr2Nb3Fe", "space_group": "R-3m", "property": "magnetic moments under pressure", "method": {"name": "r²SCAN, from cells of slightly less and more volume with the shape and atoms relaxed, at 0 K", "program": "dft", "known_error": "In our tests of r²SCAN on three strongly magnetic metals, the net moment's fall with pressure was within 12% of the measured one in two of them, but three times too small in YFe₂, and in 29 crystals whose d ln m/d ln V was 1 or more, another meta-GGA found no magnetic order in half, and typically differed by a factor of two in the rest."}, "notes": ["The remaining notes are on the crystal's structure and ground state.", "r²SCAN puts the magnetic metals Cr, Fe and Co too low in energy beside many of their compounds, so one that has been made can seem unstable, most of all where that element is among its competing phases.", "r²SCAN can give a metal moments that are too large, or that the real one lacks, and can choose the wrong order."], "structure": {"cell": {"a": 5.515, "c": 12.886}, "sites": [["Zr", "6c", 0, 0, 0.3743], ["Nb", "9d", 0.5, 0, 0.5], ["Fe", "3a", 0, 0, 0]], "relaxed_in": "r²SCAN", "starting_structure": "a guess, made by putting other elements into another crystal's structure, and relaxing or resizing it with learned potentials"}, "values": {"log_moment_slope_with_log_volume": 2.15, "hydrostatic_bulk_modulus_GPa": 141}, "ground_state": {"method": "r²SCAN", "program": "dft", "energy_above_hull_meV_per_atom": 40, "magnetic_order": "antiferromagnetic"}, "notes_on_the_results": {"notes": ["With 2% less and more volume (steps of 0.02 in ln V), and the shape and atoms relaxed, in the same magnetic order, the pressure changes by +2.92 and −2.72 GPa, which is a bulk modulus of 141 GPa. Each 1% of volume changes a by 0.27% and c by 0.46%.", "The integral of the spin density's size, which is 0.60 μB per atom, changes by −4.41% when squeezed and by +4.19% when stretched, so d ln m/d ln V is 2.15."]}, "run_times": {"this_property": ["r²SCAN relaxation in a fixed cell, 7 runs (12 atoms, 500 k-points, spin-polarised): from 22 s (1 step) to 38 s (2 steps) on 16 vCPUs (AMD EPYC), summing to 3.2 min."]}}